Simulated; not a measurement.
{"film": "amorphous In–Sn–Zn oxide (In:Sn:Zn = 3:1:2)", "defect": "one added H", "series": "Added H atoms in amorphous In–Sn–Zn oxide (In:Sn:Zn = 3:1:2), from site to site", "method": "Plane-wave PAW DFT in our DFT code, at the one k-point (¼, ¼, ¼) and at the film's own fixed lattice. r²SCAN found the structures, with the middle of a smooth cutoff at 330 eV in the searches and then at 540 eV. HSE06, DD-PBE0 and HISS are single points at those structures, at 510 eV. DD-PBE0 has 1/ε∞ = 0.251 of exact exchange, by the film's calculated ε∞, and HISS is a double range-separated hybrid. An even number of electrons was relaxed without spin, and then tested for a lower magnetic state in r²SCAN, but in the hybrids only at saddles with a narrow gap. \"HSE06, relaxed\" is no single point, but has each structure converged again in HSE06. At each charge DFT relaxed starting structures about the site, and for a full shell that stayed there a learned potential proposed more. The lowest form at the site was taken, which needn't be the lowest in the cell. Where hops were searched, it then settled, step by step, into any lower minimum that it reaches with its electrons kept, either over less than 0.2 eV or, if that minimum is no hop away, by a way no higher than its lowest hop. Values are for the settled form unless they say otherwise. H was searched throughout one sphere, of radius 3.5 Å about an O, so its forms lie at different places. At +1 it's a hydroxyl. At −1 it was searched as H⁻ on metal, and separately as a hydroxyl beside two electrons that metals trap within 4.2 Å of the H, and a level takes the lower of those in each method unless it says otherwise. That second search mostly began by drawing two metals together as the O between them made way, or by making room for a lone pair on any Sn, Sb or Ge. It had no learned potential, hops or settling, so how fast its form arises is unknown, and charge 0 wasn't started from it. A hop moves an O or H by over 1.5 Å to another site, or changes what an H is bonded to. It keeps any trapped electrons at every minimum and saddle on its way, and in r²SCAN has a barrier back of at least 0.15 eV. Its barrier is r²SCAN's highest saddle over the start, with no zero-point energy or correction for images. Where it has several, those within 0.1 eV of that one were tested too, and some lower ones, as where its prefactor is large. Its rate adds the waiting time over any of them that lengthens the wait by a quarter or more in some method. An untested one may still be the slowest. A rate is along that one way, and counts no time in any minimum but the start. A hop's end may fall further. A single hop may be undone, so these aren't the activation energies of diffusion. Climbing-image nudged elastic bands (NEBs) ran towards the likeliest neighbouring minima. A saddle was sought at each hump, and any that converged was relaxed down both sides, until saddles, or NEBs with no hump, joined the two ends, or a few rounds had run. The lowest hops found are given, with each sort of end in turn. Rates are from harmonic transition-state theory with quantum modes and no thermal expansion, times Skodje and Truhlar's tunnelling factor for a parabolic barrier. A prefactor is one saddle's rate divided by exp(−barrier/kT), so it includes the zero-point energy, which the barrier leaves out. Every method's rate has r²SCAN's prefactor, in which any other mode within 15 cm⁻¹ of zero counts as 15. The modes are the whole cell's, at the lower cutoff. Structures and charges are r²SCAN's. A metal counts as bonded to O and to H within 2.65 and 2.45 Å for In, 2.6 and 2.35 Å for Sn and 2.5 and 2.25 Å for Zn. A bond to O is broken or made if it passes that by 0.15 Å on both sides. Coordinates are in Å from the O, the vacant site, the H or the middle of two H.", "film's_making": "The film is modelled by 6 cubic and periodic cells of 145 atoms, with no surface and no hydrogen of their own. They're fully oxidised (In at +3, Sn at +4, Zn at +2), so no cation dopes them, and they have no carriers. A learned potential cooled each from a melt, at 30 K/ps from 1,900 to 700 K, at no pressure. Its cations began mixed at random, and cells so small can't show whether they would separate. r²SCAN relaxed the cells to zero pressure, though a cube keeps a shear stress, mostly of 1 to 2 GPa, and aged them: it put a vacancy (neutral, and +2) or a proton at each O, or a hydride beside each metal atom, relaxed, undid that and relaxed again, and kept forms that were over 0.04 eV lower with no O–O or metal–metal bond. A wider search can still find lower ones. A sputtered or ALD film isn't made so, and its structure may differ.", "known_errors": "A random sample of defects was repeated, across some tens of amorphous oxides of In or Sn with various other cations. At the same structures, 55 r²SCAN barriers differed in VASP by 0.04 eV (root mean square; 5% of their mean). Against the RPA at the same structures, 227 barriers differed by 14% of their mean in r²SCAN, 8% in HSE06, 7% in DD-PBE0 and 18% in HISS (root mean squares). On average r²SCAN's were 7% lower, and HISS's 7% higher. The following tests are of the same methods in amorphous In–Ga–Zn oxides, and not in this film. At 34 sites r²SCAN's search was repeated with twice the effort and another seed. Of their 50 lowest barriers, 37 stayed within 0.05 eV. The rest moved by a median of 24%, and three several-fold, mostly as the defect began in another form. At the full cutoff and with opposite finite differences, 12 hops' r²SCAN prefactors moved by 0.08 of a decade (root mean square; 20%), but the harmonic approximation itself wasn't tested. Converged again in cells eight times as large, in r²SCAN at the lower cutoff, 61 barriers moved by 0.10 eV (root mean square; 12% of their mean), and most where the defect rearranges the film widely. Nine more had saddles whose filled level lay over r²SCAN's conduction edge or within 0.3 eV of it, and at least four of those ionised. Even with their electrons kept at the defect, the nine fell by 25% on average (17% in HSE06 at those structures), and two by over 75%. ", "lab_check": "Nothing that this method gives for defects in this film has been checked against measurements. Against six measured amorphous oxides with Sn or Mg, HSE06's gaps were on average 31% too narrow, and HISS's and DD-PBE0's 12 and 15% off (root mean squares). What follows is of the same method in oxides of In, Ga and Zn alone. We found no measurement of single hops in a film, or of H⁻'s, so only H⁺'s long-range diffusion was tested. For H⁺ in crystalline In₂O₃, HSE06's diffusivity at 450 °C was 6 times the measured one, within our bar of 30 times, but its activation energy was 44% (0.21 eV) too high, which misses our bar of 25%. In amorphous InGaZnO₄, HSE06's diffusivity (a geometric mean of eight cells) was off from four measured ones by a factor of 12 (from the logarithms' root mean square), within the bar of 30, being about 12 times too low at 100 °C and 19 times too high at 400. Its activation energy was 54% (0.44 eV) over the slope through those four, which misses the bar of 25%, and the other methods' were 46 to 68% over. The search was widened after the first comparison, in which HSE06 had a factor of 14 and 61%. The four are from one study, by way of a later paper's figure, of films rich in H whose ratio we took to be 1:1:1, and don't lie on one line: deuterium's slope up to 200 °C is 0.89 eV, and H's from 300 °C is 1.29. In crystalline ZnO, where we set no bar as measured slopes disagree, HSE06's diffusivity at 300 °C was about 85 times two measured ones, which traps may lower. Models of films' anneals and transistors' drift that were built on like calculations have missed their tests against measurements.", "cell": {"atoms": "In30 Sn10 Zn20 O85", "side_Å": 12.29, "film's_density_g/cm³": 6.55}, "site": "cell 2, site 144, an O that was chosen at random, apart from its cell's others", "charges": [{"charge": "+1", "start": {"hydrogen_is": "a hydroxyl", "hydrogen": [{"nearest_O_Å": 0.976, "next_O_Å": 2.22, "between_those_O_Å": 2.88, "nearest_O's_metals": "Sn at 2.10 Å (6 O), In at 2.26 Å (6 O), In at 2.60 Å (6 O)", "Bader_charge_e": 0.6}]}, "search": "34 relaxations at neighbouring places, 38 NEBs and 46 saddles", "hops": [{"hop": "the proton moves to another O", "saddles_on_the_way": 1, "H_moves_Å": [1.03], "film's_change": {"furthest_move": "O by 0.59 Å", "move_over_0.5_Å": "2 O", "bonds_broken": "1 In–O", "bonds_made": "1 Zn–O"}, "saddle": {"its_unstable_mode_moves_most": "H", "hydrogen": [{"nearest_O_Å": 1.182, "next_O_Å": 1.28, "between_those_O_Å": 2.44, "nearest_O's_metals": "Sn at 2.05 Å (6 O), In at 2.12 Å (6 O), Zn at 2.15 Å (5 O)", "Bader_charge_e": 0.61}], "atoms_within_3.5_Å_of_the_moving_H_xyz": "H 0.00 0.00 0.00; O -0.02 0.12 1.18; O -0.31 -0.26 -1.21; Zn -1.99 -0.73 0.99; Sn 0.14 -2.23 -1.03; O 1.76 -1.72 0.13; O 0.10 2.48 -0.62; Sn -0.49 2.10 1.43; O -2.18 1.32 0.53; In -1.62 1.39 -1.57; In 0.84 -1.60 2.06; O -0.82 -2.57 0.76; Zn 1.93 2.16 -1.28; O 2.42 0.58 -2.26", "imaginary_wavenumber_cm⁻¹": 784}, "end": {"hydrogen_is": "a hydroxyl", "hydrogen": [{"nearest_O_Å": 0.981, "next_O_Å": 2.05, "between_those_O_Å": 2.89, "nearest_O's_metals": "Sn at 2.04 Å (6 O), In at 2.14 Å (6 O)", "Bader_charge_e": 0.61}]}, "end_over_the_start_eV": {"r²SCAN": 0.13, "HSE06": 0.09, "DD-PBE0": 0.09, "HISS": 0.01, "HSE06, relaxed": 0.09}, "barrier_eV": {"r²SCAN": 0.29, "HSE06": 0.27, "DD-PBE0": 0.28, "HISS": 0.31, "HSE06, relaxed": 0.26}, "barrier's_range_across_methods": {"eV": 0.05, "percent_of_their_mean": 16}, "zero-point_change_eV": -0.11, "rates": {"100 °C": {"prefactor_THz": 42.0, "log10_of_the_rate_per_second": {"r²SCAN": 9.8, "HSE06": 10.0, "DD-PBE0": 9.9, "HISS": 9.5, "HSE06, relaxed": 10.1}, "range_in_decades": 0.6, "H's_rate_over_D's": 3.7}, "250 °C": {"prefactor_THz": 14.0, "log10_of_the_rate_per_second": {"r²SCAN": 10.4, "HSE06": 10.5, "DD-PBE0": 10.5, "HISS": 10.2, "HSE06, relaxed": 10.6}, "range_in_decades": 0.4, "H's_rate_over_D's": 2.7}, "400 °C": {"prefactor_THz": 7.9, "log10_of_the_rate_per_second": {"r²SCAN": 10.7, "HSE06": 10.9, "DD-PBE0": 10.8, "HISS": 10.6, "HSE06, relaxed": 10.9}, "range_in_decades": 0.3, "H's_rate_over_D's": 2.2}}}, {"hop": "the proton moves to another O", "saddles_on_the_way": 1, "H_moves_Å": [1.45], "film's_change": {"furthest_move": "O by 0.27 Å"}, "saddle": {"its_unstable_mode_moves_most": "H", "hydrogen": [{"nearest_O_Å": 1.224, "next_O_Å": 1.28, "between_those_O_Å": 2.38, "nearest_O's_metals": "Sn at 2.05 Å (6 O), In at 2.13 Å (5 O), In at 2.49 Å (6 O)", "Bader_charge_e": 0.59}], "atoms_within_3.5_Å_of_the_moving_H_xyz": "H 0.00 0.00 0.00; O -0.93 0.10 -0.79; O 0.79 -0.83 0.57; Sn -0.69 -1.92 -0.51; O -1.09 0.45 2.25; O 1.70 0.92 -1.71; Zn 2.33 -0.92 -0.73; O 0.60 -1.66 -2.14; O -0.58 2.79 -0.01; In 0.04 -1.18 2.65; Zn 1.22 2.54 -0.78; O -1.51 -2.26 1.31; In 0.19 0.28 -3.00; In -2.29 1.73 -0.99; Zn -2.75 -0.30 1.59; Sn -1.22 2.43 2.05", "imaginary_wavenumber_cm⁻¹": 1287}, "end": {"hydrogen_is": "a hydroxyl", "hydrogen": [{"nearest_O_Å": 0.973, "next_O_Å": 2.15, "between_those_O_Å": 2.72, "nearest_O's_metals": "Zn at 2.10 Å (6 O), Sn at 2.17 Å (6 O), In at 2.39 Å (6 O)", "Bader_charge_e": 0.59}]}, "end_over_the_start_eV": {"r²SCAN": -0.19, "HSE06": -0.22, "DD-PBE0": -0.22, "HISS": -0.3, "HSE06, relaxed": -0.22}, "barrier_eV": {"r²SCAN": 0.51, "HSE06": 0.48, "DD-PBE0": 0.48, "HISS": 0.5, "HSE06, relaxed": 0.48}, "barrier's_range_across_methods": {"eV": 0.03, "percent_of_their_mean": 6}, "zero-point_change_eV": -0.09, "rates": {"100 °C": {"prefactor_THz": 74.0, "log10_of_the_rate_per_second": {"r²SCAN": 7.0, "HSE06": 7.4, "DD-PBE0": 7.3, "HISS": 7.1, "HSE06, relaxed": 7.4}, "range_in_decades": 0.4, "H's_rate_over_D's": 7.3}, "250 °C": {"prefactor_THz": 15.0, "log10_of_the_rate_per_second": {"r²SCAN": 8.3, "HSE06": 8.6, "DD-PBE0": 8.5, "HISS": 8.4, "HSE06, relaxed": 8.6}, "range_in_decades": 0.3, "H's_rate_over_D's": 3.5}, "400 °C": {"prefactor_THz": 7.4, "log10_of_the_rate_per_second": {"r²SCAN": 9.1, "HSE06": 9.3, "DD-PBE0": 9.2, "HISS": 9.1, "HSE06, relaxed": 9.3}, "range_in_decades": 0.2, "H's_rate_over_D's": 2.6}}}, {"hop": "the proton moves to another O", "saddles_on_the_way": 3, "at_the_highest": "H turns on its O", "H_moves_Å": [3.72], "film's_change": {"furthest_move": "O by 0.69 Å", "move_over_0.5_Å": "1 O", "bonds_broken": "1 In–O and 1 Zn–O"}, "saddle": {"its_unstable_mode_moves_most": "H", "hydrogen": [{"nearest_O_Å": 0.975, "next_O_Å": 1.96, "between_those_O_Å": 2.83, "nearest_O's_metals": "Zn at 2.01 Å (4 O), In at 2.20 Å (6 O), In at 2.37 Å (6 O)", "Bader_charge_e": 0.57}], "atoms_within_3.5_Å_of_the_moving_H_xyz": "H 0.00 0.00 0.00; O -0.25 0.69 -0.64; O -0.53 -1.02 1.59; O 2.23 -0.01 0.26; In -0.62 -2.23 -0.07; In 1.25 1.93 0.39; Zn -2.20 0.44 -1.02; O -0.13 -1.73 -2.30; In 0.36 0.36 -2.90; Zn 0.86 -0.38 2.89; O -2.44 -1.59 -0.89; O 0.67 1.67 2.47; O 1.40 -2.86 -0.27; O 2.12 1.94 -1.59; Sn 2.85 -1.82 0.89", "imaginary_wavenumber_cm⁻¹": 257}, "end": {"hydrogen_is": "a hydroxyl", "hydrogen": [{"nearest_O_Å": 0.999, "next_O_Å": 1.63, "between_those_O_Å": 2.55, "nearest_O's_metals": "Zn at 1.93 Å (4 O), In at 2.12 Å (5 O), In at 2.65 Å (6 O)", "Bader_charge_e": 0.62}]}, "end_over_the_start_eV": {"r²SCAN": 0.57, "HSE06": 0.54, "DD-PBE0": 0.55, "HISS": 0.57, "HSE06, relaxed": 0.52}, "barrier_eV": {"r²SCAN": 0.78, "HSE06": 0.81, "DD-PBE0": 0.81, "HISS": 0.91, "HSE06, relaxed": 0.81}, "barrier's_range_across_methods": {"eV": 0.13, "percent_of_their_mean": 16}, "zero-point_change_eV": -0.04, "rates": {"100 °C": {"prefactor_THz": 16.0, "log10_of_the_rate_per_second": {"r²SCAN": 2.7, "HSE06": 2.3, "DD-PBE0": 2.2, "HISS": 1.0, "HSE06, relaxed": 2.3}, "range_in_decades": 1.8, "H's_rate_over_D's": 1.3}, "250 °C": {"prefactor_THz": 14.0, "log10_of_the_rate_per_second": {"r²SCAN": 5.7, "HSE06": 5.4, "DD-PBE0": 5.3, "HISS": 4.4, "HSE06, relaxed": 5.4}, "range_in_decades": 1.3, "H's_rate_over_D's": 1.3}, "400 °C": {"prefactor_THz": 13.0, "log10_of_the_rate_per_second": {"r²SCAN": 7.3, "HSE06": 7.1, "DD-PBE0": 7.0, "HISS": 6.3, "HSE06, relaxed": 7.1}, "range_in_decades": 1.0, "H's_rate_over_D's": 1.2}}}]}, {"charge": "−1", "start": {"hydrogen_is": "H on metal", "hydrogen": [{"nearest_O_Å": 2.123, "its_metals": "In at 1.77 Å (4 O), In at 1.94 Å (5 O)", "Bader_charge_e": -0.36}]}, "search": "83 relaxations at neighbouring places, 26 NEBs and 30 saddles", "ionising": "It can give electrons to the conduction band, as it becomes a hydroxyl. In r²SCAN the lowest such way found has its top 1.52 eV over the start. That is only an upper bound, and has no rate, since the band lies well over its true edge at this k-point.", "hops": [{"hop": "H moves among the metals", "saddles_on_the_way": 3, "H_moves_Å": [3.5], "film's_change": {"furthest_move": "O by 1.68 Å", "move_over_0.5_Å": "5 O, 1 Zn and 1 In", "bonds_broken": "4 In–O and 2 Zn–O", "bonds_made": "6 In–O and 2 Zn–O"}, "saddle": {"its_unstable_mode_moves_most": "H", "hydrogen": [{"nearest_O_Å": 2.257, "its_metals": "Zn at 1.82 Å (4 O), Zn at 1.88 Å (3 O), In at 1.90 Å (6 O)", "Bader_charge_e": -0.45}], "atoms_within_3.5_Å_of_the_moving_H_xyz": "H 0.00 0.00 0.00; Zn 1.15 0.80 -1.16; Zn -1.64 0.91 0.18; In 0.56 -1.44 1.11; O -1.52 -0.44 1.60; O -0.79 1.59 -1.44; O 2.29 -0.36 -0.06; O 1.36 0.02 2.48; O 0.68 -0.20 -2.76; O -2.09 -1.14 -1.58; O -0.06 -3.12 -0.12; Sn -1.30 0.26 -2.92; In -0.47 0.55 3.25", "imaginary_wavenumber_cm⁻¹": 174}, "end": {"hydrogen_is": "H on metal", "hydrogen": [{"nearest_O_Å": 2.318, "its_metals": "In at 1.74 Å (5 O)", "Bader_charge_e": -0.37}]}, "end_over_the_start_eV": {"r²SCAN": 0.71, "HSE06": 0.73, "DD-PBE0": 0.74, "HISS": 0.75, "HSE06, relaxed": 0.74}, "barrier_eV": {"r²SCAN": 1.16, "HSE06": 1.25, "DD-PBE0": 1.26, "HISS": 1.42, "HSE06, relaxed": 1.24}, "barrier's_range_across_methods": {"eV": 0.25, "percent_of_their_mean": 20}, "zero-point_change_eV": -0.06, "rates": {"100 °C": {"prefactor_THz": 30.0, "log10_of_the_rate_per_second": {"HSE06": -3.4, "DD-PBE0": -3.5, "HISS": -5.6, "HSE06, relaxed": -3.3}, "range_in_decades": 2.3, "H's_rate_over_D's": 1.3}, "250 °C": {"prefactor_THz": 23.0, "log10_of_the_rate_per_second": {"HSE06": 1.3, "DD-PBE0": 1.2, "HISS": -0.3, "HSE06, relaxed": 1.4}, "range_in_decades": 1.7, "H's_rate_over_D's": 1.2}, "400 °C": {"prefactor_THz": 20.0, "log10_of_the_rate_per_second": {"HSE06": 4.0, "DD-PBE0": 3.9, "HISS": 2.7, "HSE06, relaxed": 4.0}, "range_in_decades": 1.3, "H's_rate_over_D's": 1.2}}, "notes": ["At the saddle, in r²SCAN, the highest filled level lies over the conduction edge or within 0.3 eV of it, so in a larger cell the band may take its electrons."]}, {"hop": "H moves among the metals", "saddles_on_the_way": 1, "H_moves_Å": [4.38], "film's_change": {"furthest_move": "O by 1.70 Å", "move_over_0.5_Å": "4 O and 1 Zn", "bonds_broken": "3 In–O and 3 Zn–O", "bonds_made": "6 In–O and 2 Zn–O"}, "saddle": {"its_unstable_mode_moves_most": "H", "hydrogen": [{"nearest_O_Å": 2.307, "its_metals": "In at 2.18 Å (5 O), In at 2.24 Å (5 O), In at 2.37 Å (5 O)", "Bader_charge_e": -0.47}], "atoms_within_3.5_Å_of_the_moving_H_xyz": "H 0.00 0.00 0.00; In -1.40 -1.56 0.59; In 1.68 -1.18 -0.89; O 1.54 0.87 -1.48; In -0.91 1.17 1.85; O -0.33 -0.79 2.31; O -2.49 0.17 0.35; O 0.38 -2.54 0.14; Zn 0.27 2.67 -1.09; O 2.83 -0.20 0.79; O -0.97 2.78 0.50; O -1.09 2.00 -2.30; In 1.78 -1.34 2.51; In -2.62 2.02 -0.97", "imaginary_wavenumber_cm⁻¹": 308}, "end": {"hydrogen_is": "H on metal", "hydrogen": [{"nearest_O_Å": 2.569, "its_metals": "In at 1.92 Å (5 O), In at 2.21 Å (6 O)", "Bader_charge_e": -0.46}]}, "end_over_the_start_eV": {"r²SCAN": 0.44, "HSE06": 0.58, "DD-PBE0": 0.59, "HISS": 0.76, "HSE06, relaxed": 0.59}, "barrier_eV": {"r²SCAN": 1.28, "HSE06": 1.45, "DD-PBE0": 1.46, "HISS": 1.75, "HSE06, relaxed": 1.46}, "barrier's_range_across_methods": {"eV": 0.47, "percent_of_their_mean": 32}, "zero-point_change_eV": -0.13, "rates": {"100 °C": {"prefactor_THz": 550.0, "log10_of_the_rate_per_second": {"HSE06": -4.9, "DD-PBE0": -5.0, "HISS": -8.9, "HSE06, relaxed": -4.9}, "range_in_decades": 4.1, "H's_rate_over_D's": 2.0}, "250 °C": {"prefactor_THz": 260.0, "log10_of_the_rate_per_second": {"HSE06": 0.4, "DD-PBE0": 0.3, "HISS": -2.5, "HSE06, relaxed": 0.4}, "range_in_decades": 2.9, "H's_rate_over_D's": 1.6}, "400 °C": {"prefactor_THz": 180.0, "log10_of_the_rate_per_second": {"HSE06": 3.4, "DD-PBE0": 3.3, "HISS": 1.1, "HSE06, relaxed": 3.3}, "range_in_decades": 2.3, "H's_rate_over_D's": 1.5}}, "notes": ["At the saddle, in r²SCAN, the highest filled level lies over the conduction edge or within 0.3 eV of it, so in a larger cell the band may take its electrons."]}]}], "note_on_the_runs": "A run of rough relaxations has up to four, with the time of all and the steps of the longest.", "run_times": ["rough r²SCAN relaxations of a search, in our DFT code, 34 runs (146 atoms): 135 to 1,850 s each on 4 vCPUs (AMD EPYC, Intel Xeon).", "rough r²SCAN bands, with their saddles and descents, in our DFT code, 57 runs (146 atoms): 114 to 4,707 s each on 4 vCPUs (AMD EPYC, Intel Xeon).", "r²SCAN saddle search and single point, in our DFT code, 6 runs (146 atoms): 151 to 722 s each on 8 vCPUs (AMD EPYC, Intel Xeon).", "single points in HSE06, DD-PBE0, HISS, with the search for lower states, in our DFT code, 10 runs (146 atoms): 37 to 66 s each on one H100.", "HSE06 saddle search and single point, in our DFT code, 5 runs (146 atoms): 27 to 40 s each on one H100.", "r²SCAN relaxation and single point, in our DFT code, 5 runs (146 atoms): 125 to 374 s each on 8 vCPUs (AMD EPYC, Intel Xeon).", "HSE06 relaxation and single point, in our DFT code, 5 runs (146 atoms): 20 to 31 s each on one H100.", "the whole cell's rough r²SCAN force constants, by finite differences, in our DFT code, 8 runs (146 atoms): 138 to 188 s each on one H100.", "rough r²SCAN bands, with their saddles and descents, in our DFT code, 7 runs (146 atoms): 36 to 78 s each on one H100.", "single points in r²SCAN, HSE06, DD-PBE0, HISS, with the search for lower states, in our DFT code, 2 runs (146 atoms): 38 to 57 s each on one H100."]}